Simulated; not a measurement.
{"formula": "Ba3Ag2P4", "space_group": "C2/m", "property": "optical response and colour of a metal", "method": {"name": "r²SCAN+rVV10", "program": "dft", "known_error": "In our tests on 21 metals, its reflectance near 633 nm missed the measured one by 4 percentage points in the median, but by 19 to 28 in copper, TiN and AuAl₂, and in an earlier test by 38 in VN."}, "notes": ["The spectrum is that of independent particles, without local fields or spin–orbit coupling. The free electrons' damping isn't calculated, but taken as 0.1 eV. The transitions between bands are smeared by 0.1 eV, and their lifetimes, which would smooth peaks and dips, are left out.", "A reflectance is a flat surface's at normal incidence, and the colour is that of its mirror reflection in daylight. They and ε are means over polarisations. The film is free-standing and has that mean ε, and the sunlight is AM1.5G. The sphere is far smaller than the wavelength, and a value for a range is a mean over photon energy. The dip is the lowest clear local minimum from 390 to 750 nm, and its place is only rough.", "r²SCAN+rVV10 puts the filled d bands of Ag too high, so any transitions from them begin too low, in a true metal by some tenths of an eV.", "The lowest plasmon is taken as the first energy at which ε₁ rises through zero with an ε₂ under 2, or under 5 if that zero is sharp. The strongest peak of energy loss can lie far higher. Over 8 eV ε₁ often grazes zero, so the plasmon can be many eV wide, and another zero could have counted. Its energy hasn't been tested against measurement."], "structure": {"cell": {"a": 11.704, "b": 4.495, "c": 8.564, "beta": 95.09}, "sites": [["Ba", "2a", 0, 0, 0], ["Ba", "4i", 0.3359, 0, 0.3272], ["Ag", "4i", 0.3864, 0, 0.7236], ["P", "4i", 0.0578, 0, 0.399], ["P", "4i", 0.2736, 0, 0.9597]], "relaxed_in": "r²SCAN+rVV10", "starting_structure": "a calculated one from the Alexandria database"}, "values": {"unscreened_plasma_energy_of_free_electrons_eV": 2.66, "least_unscreened_plasma_energy_over_polarisations_eV": 1.28, "polarisation_of_plasmon_and_onset": "in the direction in which the crystal conducts best", "lowest_plasmon_eV": 11.68, "interband_onset_eV": null, "reflectance_percent": {"450 nm": 36, "550 nm": 35, "633 nm": 32, "650 nm": 32}, "permittivity_at_633_nm": {"ε1": 6.7, "ε2": 7.6}, "dip_in_reflectance": {"wavelength_nm": 610, "reflectance_percent": 32}, "interband_ε2": {"0.5 eV": 27, "0.75 eV": 14, "1 eV": 7.1, "1.25 eV": 6.9, "1.5 eV": 7.4, "2 eV": 7.4, "3 eV": 9.7, "5 eV": 6.6}, "colour_CIELAB": {"L*": 65, "a*": -3, "b*": -2, "C*": 4}, "sunlight_absorbed_by_an_opaque_piece_percent": 62, "daylight_through_a_10_nm_film_percent": 42, "width_of_hyperbolic_range_eV": 0.42, "absorption_of_a_small_sphere_in_water_um2_per_um3": {"400 to 700 nm": 13, "700 to 1350 nm": 7.9}, "mean_interband_ε2_from_800_to_2500_nm": 11}, "ground_state": {"method": "r²SCAN+rVV10", "program": "dft", "energy_above_hull_meV_per_atom": 85, "magnetic_order": "none"}, "notes_on_the_results": {"notes": ["The free electrons' plasma energy is 2.66 eV (3.5 along b, 2.7 at 35° from c and 1.3 at 40° from a). The plasmon is given for light polarised in the direction in which the crystal conducts best. That polarisation's ε₁ first rises through zero at 1.45 eV, but with an ε₂ of 7.0 that is too damped to count as a plasmon. The lowest zero that is sharp, or has little loss, is the plasmon at 11.68 eV.", "Up to 8 eV, the mean ε₂ of the transitions between bands has a local peak of 10 at 2.5 eV. For light polarised in the direction in which the crystal conducts best, the ε₂ of the transitions between bands is already over 1 at 0.3 eV, the lowest energy that is looked at, so no onset is given. A clear window, in which it stays under 1 just above the plasmon, is looked for only where the plasmon lies under 5 eV.", "At 633 nm, depending on the polarisation, the reflectance runs from 28 to 35%, a contrast of 7 points.", "The absorption of a small sphere of it in water has no strong, clear peak between 0.5 and 5 eV, but rises to 63 μm² per μm³ by 5 eV. The sphere's plasmon needs ε₁ near −3.5 and a small ε₂.", "From 0.78 eV to 1.20 eV the crystal is hyperbolic: ε₁ is negative for one polarisation and positive for another, and in both larger in size than ε₂. The loss matters least at 1.08 eV, where ε is −13 + 8.5i along b and 9.2 + 5.9i at 47° from a. Its lower end is set by the positive ε₁, and just beyond it ε is 7.1 + 7.2i at 29° from a. Its upper end is set by the negative ε₁, and just beyond it ε is −6.7 + 6.9i along b."]}, "run_times": {"this_property": ["r²SCAN+rVV10 single point with independent-particle optics (9 atoms, 288 k-points, 144-point k-mesh for the optics, 123 bands, k·p interpolation between the k-points): 39 s on 16 vCPUs (AMD EPYC)."]}}